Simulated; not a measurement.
{"formula": "Ca2ZnSnO5", "space_group": "Cmc2_1", "property": "spin–orbit splittings at the band edges", "method": {"name": "r²SCAN with spin–orbit coupling", "program": "dft", "known_error": "In our tests on 11 semiconductors with no atom heavier than tellurium, r²SCAN's split-off energies were typically 5% under the measured ones (in Carrier and Wei, arXiv:cond-mat/0403409), while its gaps are usually too narrow, and its spin splittings have had only one test against measurement (Sakano et al., arXiv:1205.3005)."}, "notes": ["The bands, and so the gap, were made self-consistent with spin–orbit coupling, with no atom moved.", "The remaining notes are on the crystal's structure and ground state.", "The gap in r²SCAN is typically 20 to 30% too narrow, by our tests."], "values": {"r²SCAN_gap_without_the_coupling_eV": 2.6, "r²SCAN_gap_with_the_coupling_eV": 2.6, "valence_top_at": "Γ", "conduction_bottom_at": "Γ", "valence_spin_splitting_meV": 0, "valence_spin_splitting_coefficient_α_eV_Å": "under 0.05", "conduction_spin_splitting_meV": 0, "conduction_spin_splitting_coefficient_α_eV_Å": "under 0.05"}, "structure": {"cell": {"a": 3.209, "b": 13.548, "c": 10.451}, "sites": [["Ca", "4a", 0, 0.1138, 0], ["Ca", "4a", 0, 0.1216, 0.4506], ["Zn", "4a", 0, 0.4904, 0.2413], ["Sn", "4a", 0, 0.228, 0.7044], ["O", "4a", 0, 0.0773, 0.681], ["O", "4a", 0, 0.2747, 0.3356], ["O", "4a", 0, 0.2796, 0.0681], ["O", "4a", 0, 0.3748, 0.6699], ["O", "4a", 0, 0.4977, 0.9277]], "relaxed_in": "r²SCAN", "starting_structure": "a calculated one from the Alexandria database"}, "ground_state": {"method": "r²SCAN", "program": "dft", "energy_above_hull_meV_per_atom": 79, "magnetic_order": "none"}, "notes_on_the_results": {"notes": ["Without the coupling, neither edge is a threefold level that lies clear of the other bands, so no split-off energy is given.", "Spins at the valence edge: the band's two branches lie within 1 meV of each other. Near Γ they have no splitting that is linear in k, or one with a coefficient under 0.05 eV Å. The fit gives about 0.025, which is too small to be resolved here.", "Spins at the conduction edge: the band's two branches lie within 1 meV of each other. Near Γ they have no splitting that is linear in k, or one with a coefficient under 0.05 eV Å. The fit gives about 0.018, which is too small to be resolved here."]}, "run_times": {"this_property": ["r²SCAN+SOC single point with band energies (18 atoms, 81 k-points, with a search for the band edges over many further k-points): 51 s on 16 vCPUs (AMD EPYC)."]}}